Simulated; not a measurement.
{"property": "formation energy and charge levels of a defect in a 2D semiconductor or insulator", "host": "monolayer SnS₂ (1T)", "formula": "SnS2", "defect": "Ag on a site of S", "symbol": "Ag_S", "series": ["Atoms on a site of S, in monolayer SnS₂, with what is put in changing", "Monolayers with Ag on the site of an anion, with the host changing"], "method": "Plane-wave PAW DFT in our DFT code, on a free-standing monolayer that repeats only in its plane, with no symmetry and no vibrations. r²SCAN+rVV10 made 61 rough relaxations in a cell of 36 sites at one k-point, from different sites, remade bonds, random moves and net spins, and from the lowest neutral shapes among 120 relaxations in a learned potential. The search had no starts from the learned potential PET-MAD. In 3,051 other cases its starts gave a neutral form over 0.1 eV (4% of a typical gap) below the other first starts' in 1.0%, and such a form of another defect in 2.4%. That test covered only neutral states. r²SCAN+rVV10 relaxed the lowest few at each charge in the main cell of 108 sites at Γ, and HSE06, which has no dispersion here, relaxed the lowest few of those, and each charge's shape at the next. r²SCAN+rVV10 also tried HSE06's lowest. rev-vdW-DF2 relaxed only r²SCAN+rVV10's lowest, or failing that HSE06's. Each of these three functionals has its own lattice, which is held. Forces were brought under 0.025 eV/Å. The charges from −2 to +2 were tried. The screened hybrid is a single point on HSE06's structure. It is r²SCAN with a share of exact exchange that follows the sheet's calculated screening, from 13% at short range to 100% at long range. Spin–orbit coupling is only in the values that name it, which are single points with any moment along the normal. Each listed charge's lowest state in the main cell was tested by our DFT code's search for lower electronic states. A charged cell is corrected to a lone defect by our own form of the dielectric-slab correction (after Komsa and others, Phys. Rev. X 4, 031044), with r²SCAN+rVV10's static polarisabilities and the far atoms' potentials. The large cell has 192 sites.", "lab_check_and_known_error": "This kind missed its lab check for levels, sites and ionisation energies, and passed it for the type of doping. The levels were measured by tunnelling in Mo and W dichalcogenides on substrates, while these sheets are free, and are themselves uncertain by 0.1 to 0.35 eV. With spin–orbit shifts added, HSE06's one-electron levels missed 21 measured depths by 0.30 eV on average (14% of the gap, against a mark of 10%), mostly by being shallower, and ordered 87% of clearly different pairs rightly. Its charge transition levels missed 12 by 0.29 eV (15%), the screened hybrid's by 0.27 (14%), and both ordered only 55% rightly. HSE06 had the measured type of doping in 24 of 26 cases, and the site, shape or spin in 10 of 14, some of them measured on thicker crystals, and two hosts' ionisation energies missed by 3% on average. Before doubtful measurements were set aside those were 25 of 29, 10 of 15 and, for three hosts, 6%. No formation energy was checked against a measurement. In r²SCAN+rVV10, and mostly in Mo and W dichalcogenides, a cell about twice as large moved formation energies and levels by 0.02 eV on average (under 1% of the mean energy or gap), though a shallow carrier's can move by 0.2. In that functional VASP repeated 49 formation energies to 0.02 eV on average (0.7% of their mean size), and 99 levels to under 0.01 eV (0.3% of the gap). In 59 cases from across this kind, a search with three times the starts found an HSE06 state that was over 0.1 eV lower (4% of a typical gap) at 10 of 195 charges, by up to 0.85 eV, though at none in a Mo or W dichalcogenide.", "definitions": "A defect counts as named while its guests stay near their sites and no other atom leaves its own by most of a bond. Other defects of the same atoms, such as swaps, weren't searched in full. Charge transition levels are thermodynamic, between the lowest shapes and spins found at each charge, and include the weakly screened energy of charging a sheet in vacuum. Of the band gaps, only the screened hybrid's and G₀W₀'s have that energy too, so a level just beyond another method's edge (a negative depth) can be inside a free sheet's gap. The screened hybrid's depths can be a few tenths of an eV too large, as its gap is mostly wider than G₀W₀'s and lacks spin–orbit coupling. A substrate or a dielectric would narrow the gap, and make donors and acceptors shallower. A carrier spreads over the cell if its mean weight on the outer half of the atoms is over 60% of that on all. A charge that is only such a carrier isn't counted, and a method that doesn't hold a charge has no value for its levels. A defect that is positive at mid-gap acts as a donor, and one that is negative as an acceptor, while a neutral one may still be a deep trap. There two charges are given where a level lies within 0.1 eV, and a neutral defect's spread carrier counts as given up. The screening length is 2π times the in-plane polarisability. One-electron levels are Kohn–Sham eigenvalues above that method's valence band, aligned by the far atoms with no charge correction. They're among the ten bands on either side of the last filled one, less those that spread over the cell. Without spin or spin–orbit coupling each holds two electrons. HSE06's solid reservoirs have r²SCAN+rVV10's cells, which are scaled to its own minimum unless they hold layers, chains or molecules. In a limit that is rich in one of the host's elements, the monolayer sets the other's, and no further compound is considered. A method in which the monolayer is unstable against its elements has no such limits. Heights count from the bent sheet, and nearest atoms are in Å from the defect's middle, with z along the normal. Moments are Hirshfeld's. A small v is a vacancy.", "notes": ["Ag_S(+1) is counted, in r²SCAN+rVV10 and the runs that start from it, with another shape. There: One Ag lies 0.26 Å outwards from a site of S, with 3 Sn at 2.82 Å.", "At the charge -2, r²SCAN+rVV10 didn't hold a further electron at the defect.", "The charge +3 wasn't tried, and may be stable too.", "In HSE06 and the screened hybrid the charge +2 is stable over less than 0.15 eV, which is within the method's error."], "host_values": {"lattice_constants_Å": {"HSE06": [3.66], "r²SCAN+rVV10": [3.655], "rev-vdW-DF2": [3.683]}, "bonds_in_HSE06_Å": {"Sn–S": [2.56]}, "band_gap_eV": {"HSE06": 2.52, "screened hybrid": 3.58, "r²SCAN+rVV10": 1.95, "rev-vdW-DF2": 1.48, "r²SCAN+rVV10 with spin–orbit coupling": 1.96, "G₀W₀ from r²SCAN, on HSE06's structure": 3.38}, "valence_band_from_the_vacuum_eV": {"HSE06": -7.44, "screened hybrid": -8.03, "r²SCAN+rVV10": -7.11, "rev-vdW-DF2": -6.95, "r²SCAN+rVV10 with spin–orbit coupling": -7.11}, "static_screening_length_in_r²SCAN+rVV10_Å": 46.2, "carriers_trapped_by_the_perfect_sheet": {"about": "In the same cells and methods, the sheet with no defect was searched for a pair of holes or of electrons that traps itself, from joined atoms and broken bonds, and in HSE06 for a single carrier, from a few distortions. A positive depth means that they are lower trapped than in the band, and a negative one that the state is metastable. No barrier to trapping was calculated, and none of this was checked against a measurement.", "states": [{"carriers": "two holes", "structure_in_HSE06": "Of the host's atoms, these have drawn together: S–S from 3.66 to 2.11 Å. Of the host's atoms, these have drawn apart: S–Sn from 2.56 to 3.73 Å and S–Sn from 2.56 to 3.74 Å. The sheet bends by 0.2 Å across the cell.", "transition": "(+2/0)", "above_the_valence_band_eV": {"HSE06": 0.08, "screened hybrid": 0.51, "r²SCAN+rVV10": -0.37}}]}, "formation_energy_eV_per_formula_unit": {"HSE06": -1.36, "r²SCAN+rVV10": -1.38, "rev-vdW-DF2": -1.11}}, "formation_energy_when_neutral_eV": {"from fcc Ag and α-S": {"HSE06": 2.68, "r²SCAN+rVV10": 2.93, "rev-vdW-DF2": 2.33, "r²SCAN+rVV10 in the large cell": 2.97}, "on the two limits": "They are lower bounds, since a guest's own compounds with the host's elements may form first, which can raise them by several eV.", "Sn-rich, with Ag from fcc Ag": {"HSE06": 2.0, "r²SCAN+rVV10": 2.24, "rev-vdW-DF2": 1.78}, "S-rich, with Ag from fcc Ag": {"HSE06": 2.68, "r²SCAN+rVV10": 2.93, "rev-vdW-DF2": 2.33}}, "charge_with_the_Fermi_level_at_mid_gap": {"HSE06": "+1", "screened hybrid": "+1", "r²SCAN+rVV10": "+1", "rev-vdW-DF2": "+1"}, "charges_stable_within_the_gap": {"HSE06": [2, 1, 0, -1], "screened hybrid": [2, 1, 0, -1]}, "charge_transition_levels": [{"transition": "(+2/+1)", "caution": "Some of these results are doubtful; see the notes after them.", "from_the_vacuum_eV": {"HSE06": -7.3, "screened hybrid": -7.42, "r²SCAN+rVV10": -7.49, "rev-vdW-DF2": -7.53, "r²SCAN+rVV10 with spin–orbit coupling": -7.49, "r²SCAN+rVV10 in the large cell": -7.48}, "above_the_valence_band_eV": {"HSE06": 0.14, "screened hybrid": 0.6, "r²SCAN+rVV10": -0.38, "rev-vdW-DF2": -0.58, "r²SCAN+rVV10 with spin–orbit coupling": -0.38, "r²SCAN+rVV10 in the large cell": -0.37}, "below_the_conduction_band_eV": {"HSE06": 2.39, "screened hybrid": 2.98, "r²SCAN+rVV10": 2.33, "rev-vdW-DF2": 2.06, "r²SCAN+rVV10 with spin–orbit coupling": 2.34, "r²SCAN+rVV10 in the large cell": 2.32}, "notes_on_the_results": {"caution": ["In HSE06 and the screened hybrid the perfect sheet's own level for trapped holes is deeper than this one or within 0.2 eV of it, so in this step the defect holds them little better, if at all. At the charge +1, r²SCAN+rVV10 has another shape or spin than HSE06, and rev-vdW-DF2 starts from that. At the charge +2 the same atoms were 0.5 eV lower as another defect, in HSE06, which isn't counted."]}}, {"transition": "(+1/0)", "caution": "Some of these results are doubtful; see the notes after them.", "from_the_vacuum_eV": {"HSE06": -5.66, "screened hybrid": -5.74, "r²SCAN+rVV10": -5.68, "rev-vdW-DF2": -5.88, "r²SCAN+rVV10 with spin–orbit coupling": -5.68, "r²SCAN+rVV10 in the large cell": -5.68}, "above_the_valence_band_eV": {"HSE06": 1.78, "screened hybrid": 2.28, "r²SCAN+rVV10": 1.43, "rev-vdW-DF2": 1.07, "r²SCAN+rVV10 with spin–orbit coupling": 1.43, "r²SCAN+rVV10 in the large cell": 1.44}, "below_the_conduction_band_eV": {"HSE06": 0.75, "screened hybrid": 1.3, "r²SCAN+rVV10": 0.52, "rev-vdW-DF2": 0.42, "r²SCAN+rVV10 with spin–orbit coupling": 0.52, "r²SCAN+rVV10 in the large cell": 0.52}, "notes_on_the_results": {"caution": ["At the charge +1, r²SCAN+rVV10 has another shape or spin than HSE06, and rev-vdW-DF2 starts from that."]}}, {"transition": "(0/-1)", "from_the_vacuum_eV": {"HSE06": -5.14, "screened hybrid": -5.14, "r²SCAN+rVV10": -5.08, "rev-vdW-DF2": -5.33, "r²SCAN+rVV10 with spin–orbit coupling": -5.08, "r²SCAN+rVV10 in the large cell": -5.09}, "above_the_valence_band_eV": {"HSE06": 2.3, "screened hybrid": 2.88, "r²SCAN+rVV10": 2.03, "rev-vdW-DF2": 1.61, "r²SCAN+rVV10 with spin–orbit coupling": 2.03, "r²SCAN+rVV10 in the large cell": 2.03}, "below_the_conduction_band_eV": {"HSE06": 0.22, "screened hybrid": 0.7, "r²SCAN+rVV10": -0.08, "rev-vdW-DF2": -0.13, "r²SCAN+rVV10 with spin–orbit coupling": -0.08, "r²SCAN+rVV10 in the large cell": -0.07}}], "agreement_of_the_methods": "HSE06, r²SCAN+rVV10 and rev-vdW-DF2 agree on the sign of the formation energy from the elements, and span 0.60 eV, or 20% of the largest. HSE06, screened hybrid, r²SCAN+rVV10 and rev-vdW-DF2 agree on its charge at mid-gap. From the vacuum, the 4 functionals' (+2/+1) levels span 0.23 eV, or 9% of HSE06's gap. From the vacuum, the 4 functionals' (+1/0) levels span 0.22 eV, or 9% of HSE06's gap. From the vacuum, the 4 functionals' (0/-1) levels span 0.25 eV, or 10% of HSE06's gap.", "states": [{"charge": 2, "method": "HSE06", "net_spin_μB": 1, "structure": "One Ag lies 0.75 Å outwards and 1.19 Å sideways from a site of S, with 2 S at 2.70 Å and 2 Sn at 3.03 Å. From it, that site's other neighbours are 1 Sn at 4.28 Å.", "largest_moments_μB": ["Ag 0.26", "S 0.11", "Sn 0.09", "Sn 0.09", "S 0.07", "S 0.06"], "Bader_charges_e": ["Ag +0.30"], "one_electron_levels_in_the_gap_eV": {"HSE06": ["1.07: up, filled, 50% on S, 27% on Ag, 22% on Sn", "2.37: up, empty, 63% on S, 35% on Sn", "1.92: down, empty, 52% on S, 26% on Sn, 22% on Ag"], "r²SCAN+rVV10 with spin–orbit coupling": ["0.70: filled", "1.21: empty", "1.79: empty"]}, "charge_correction_eV": 2.5, "nearest_atoms": ["Ag 0.52 -0.30 2.11", "S 3.05 0.31 1.42", "S 1.26 -2.80 1.42", "Sn -0.51 -1.93 -0.22", "Sn 1.42 1.41 -0.23", "Sn -2.53 1.46 -0.32", "S -2.33 3.36 1.33", "S -4.08 0.34 1.33", "S 1.30 3.38 1.35", "S -2.29 -2.82 1.36", "S -0.52 2.36 -1.53", "S -2.31 -0.73 -1.53", "S 1.33 -0.77 -1.54", "Sn 3.17 -1.83 -0.01"], "next_states_found": [{"higher_by_eV": {"HSE06": 0.12}, "net_spin_μB": 1, "structure": "One Ag lies 0.52 Å outwards from a site of S, with 3 Sn at 3.12 (×2) and 3.14 Å. The sheet bends by 0.2 Å across the cell."}]}, {"charge": 1, "method": "HSE06", "net_spin_μB": 0, "structure": "One Ag lies 0.38 Å outwards and 0.39 Å sideways from a site of S, with 3 Sn at 2.77 and 3.01 (×2) Å. The sheet bends by 0.2 Å across the cell.", "Bader_charges_e": ["Ag +0.07"], "one_electron_levels_in_the_gap_eV": {"HSE06": ["0.52: filled, 58% on S, 24% on Ag, 18% on Sn", "2.43: empty, 63% on S, 34% on Sn"], "r²SCAN+rVV10 with spin–orbit coupling": ["0.32 (×2): filled", "1.87 (×4): empty"]}, "charge_correction_eV": 0.64, "nearest_atoms": ["Ag 0.00 0.00 1.71", "Sn -0.01 -2.35 0.25", "Sn -2.01 0.69 -0.43", "Sn 1.99 0.69 -0.44", "S 1.77 2.59 1.24", "S -1.79 2.59 1.24", "S -3.61 -0.32 1.30", "S 3.59 -0.32 1.30", "S -1.83 -1.51 -1.53", "S 1.81 -1.51 -1.53", "S -1.92 -3.53 1.54", "S 1.90 -3.53 1.54", "S -0.01 1.66 -1.68"], "next_states_found": [{"higher_by_eV": {"HSE06": 0.01}, "net_spin_μB": 0, "structure": "One Ag lies 0.37 Å outwards from a site of S, with 3 Sn at 2.88 (×2) and 2.89 Å."}]}, {"charge": 0, "method": "HSE06", "net_spin_μB": 1, "structure": "One Ag lies 0.36 Å outwards and 0.41 Å sideways from a site of S, with 3 Sn at 2.82 (×2) and 2.96 Å. The sheet bends by 0.2 Å across the cell.", "largest_moments_μB": ["Sn 0.15", "Sn 0.15", "S 0.10", "S 0.10", "S 0.09", "S 0.07", "S 0.07"], "Bader_charges_e": ["Ag +0.06"], "one_electron_levels_in_the_gap_eV": {"HSE06": ["0.44: up, filled, 63% on S, 21% on Ag, 17% on Sn", "1.69: up, filled, 60% on S, 33% on Sn, 7% on Ag", "0.64: down, filled, 59% on S, 24% on Ag, 17% on Sn", "2.31: down, empty, 60% on S, 34% on Sn, 5% on Ag"], "r²SCAN+rVV10 with spin–orbit coupling": ["0.33: filled", "0.45: filled", "1.58: filled", "1.83: empty"]}, "nearest_atoms": ["Ag 0.00 0.00 1.74", "Sn 0.39 -2.28 0.13", "Sn 2.17 0.80 0.13", "Sn -1.62 0.93 -0.56", "S -1.47 2.80 1.23", "S -3.16 -0.13 1.23", "S 2.26 -1.31 -1.39", "S 2.25 -3.42 1.58", "S 4.09 -0.24 1.58", "S 0.38 1.93 -1.62", "S -1.48 -1.30 -1.62", "S 2.15 3.08 1.48", "S -1.59 -3.41 1.48"]}, {"charge": -1, "method": "HSE06", "net_spin_μB": 0, "structure": "One Ag lies 0.32 Å outwards and 0.66 Å sideways from a site of S, with 3 Sn at 2.83 (×2) and 2.93 Å and 2 S at 2.98 Å. The sheet bends by 0.3 Å across the cell.", "Bader_charges_e": ["Ag +0.14"], "one_electron_levels_in_the_gap_eV": {"HSE06": ["0.16: up, filled, 92% on S, 8% on Sn", "0.58: up, filled, 67% on S, 17% on Ag, 17% on Sn", "1.65: up, filled, 61% on S, 32% on Sn, 7% on Ag", "0.16: down, filled, 92% on S, 8% on Sn", "0.58: down, filled, 67% on S, 17% on Ag, 17% on Sn", "1.65: down, filled, 61% on S, 32% on Sn, 7% on Ag"], "r²SCAN+rVV10 with spin–orbit coupling": ["0.10 (×2): filled", "0.15 (×2): filled", "0.47 (×2): filled", "1.58 (×2): filled"]}, "charge_correction_eV": 0.55, "nearest_atoms": ["Ag 0.00 0.00 1.70", "Sn 0.63 -2.38 0.31", "Sn 2.37 0.64 0.30", "Sn -1.40 0.81 -0.74", "S -1.25 2.64 1.16", "S -2.92 -0.25 1.17", "S 2.53 -1.47 -1.29", "S 4.38 -0.40 1.69", "S 2.54 -3.61 1.70", "S -1.32 -1.44 -1.71", "S 0.58 1.86 -1.72", "S -1.53 -3.61 1.54", "S 2.36 3.12 1.53"], "next_states_found": [{"higher_by_eV": {"HSE06": 0.26}, "net_spin_μB": 2, "structure": "One Ag lies 0.38 Å outwards from a site of S, with 3 Sn at 2.82 Å."}]}], "run_times": ["r²SCAN+rVV10 single point in our DFT code (36 atoms): 12 s on 4 vCPUs (AMD EPYC).", "r²SCAN+rVV10 rough relaxations of the search, up to eight in turn, in our DFT code, 15 runs (36 atoms): 47 to 1,355 s each on 4 vCPUs (AMD EPYC 9755).", "relaxations with a learned potential, and not DFT (36 atoms): 4 s on one shared H100.", "r²SCAN+rVV10 single point in our DFT code, 6 runs (108 atoms): 27 to 127 s each on 16 vCPUs (AMD EPYC, AMD EPYC 9755).", "r²SCAN+rVV10 relaxation in our DFT code, 8 runs (108 atoms): 122 to 495 s each on 16 vCPUs (AMD EPYC 9755, Intel Xeon 6975P-C).", "HSE06 single point in our DFT code (108 atoms): 14 s on one H100.", "HSE06 relaxation in our DFT code, 13 runs (108 atoms): 14 to 52 s each on one H100.", "HSE06 search for a lower electronic state in our DFT code, 5 runs (108 atoms): 27 to 51 s each on one H100.", "r²SCAN+rVV10 search for a lower electronic state in our DFT code, 5 runs (108 atoms): 206 to 281 s each on 16 vCPUs (AMD EPYC 9755, Intel Xeon 6975P-C).", "screened hybrid single point in our DFT code (108 atoms): 26 s on one H200.", "screened hybrid single point with a search for a lower electronic state in our DFT code, 4 runs (108 atoms): 35 to 79 s each on one H100.", "rev-vdW-DF2 single point in our DFT code (108 atoms): 23 s on 16 vCPUs (AMD EPYC).", "rev-vdW-DF2 relaxation with a search for a lower electronic state in our DFT code, 4 runs (108 atoms): 97 to 277 s each on 16 vCPUs (AMD EPYC 9755, Intel Xeon 6975P-C).", "r²SCAN+rVV10 spin–orbit single point in our DFT code (108 atoms): 13 s on one H200.", "r²SCAN+rVV10 spin–orbit single point with a search for a lower electronic state in our DFT code, 4 runs (108 atoms): 16 to 28 s each on one H100.", "r²SCAN+rVV10 single point in our DFT code (192 atoms): 11 s on one H200.", "r²SCAN+rVV10 relaxation in our DFT code, 4 runs (192 atoms): 22 to 40 s each on one H100."]}